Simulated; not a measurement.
{"formula": "Co3Pt", "space_group": "Pmmn", "property": "Bader charges", "method": {"name": "r²SCAN, with Bader's analysis of the density", "program": "our DFT code", "known_error": "In our tests on over 100 crystals, our DFT code's and VASP's mean charges of an element differed by 0.01 e in the median, and by about 0.3 e at most, in perchlorates, where our DFT code's match a calculation with all the electrons."}, "notes": ["A Bader charge is not an oxidation state: in a salt it's usually smaller, and in an alloy it also counts how the atoms share the space.", "Our own script averages the atoms' charges, and gives any maximum of the density on a bond between two like atoms of a non-metal or metalloid to those atoms.", "Electrons between the atoms, as in an electride, count as an atom's unless the density has a maximum there.", "The values leave out spin–orbit coupling.", "The remaining notes are on the crystal's structure and ground state.", "r²SCAN puts the magnetic metals Cr, Fe and Co too low in energy beside many of their compounds, so one that has been made can seem unstable, most of all where that element is among its competing phases.", "r²SCAN can give a metal moments that are too large, or that the real one lacks, and can choose the wrong order."], "caution": "The crystal's structure or ground state is in some doubt; see the notes after the results.", "values": {"mean_charges_e": {"Co": 0.3, "Pt": -0.9}, "mean_basin_volumes_Å3": {"Co": 10.2, "Pt": 17.3}}, "structure": {"origin_choice": 2, "cell": {"a": 4.118, "b": 5.183, "c": 4.495}, "sites": [["Co", "2a", 0.25, 0.25, 0.1904], ["Co", "4e", 0.25, 0.5026, 0.6573], ["Pt", "2b", 0.25, 0.75, 0.1605]], "relaxed_in": "r²SCAN", "starting_structure": "a calculated one from the Alexandria database"}, "ground_state": {"method": "r²SCAN", "program": "our DFT code", "energy_above_hull_meV_per_atom": 21, "magnetic_order": "ferromagnetic"}, "notes_on_the_results": {"notes": ["The remaining notes are on the crystal's structure and ground state.", "The crystal lies 21 meV per atom above another structure of this formula, one from the Materials Project in space group P6_3/mmc."]}, "run_times": {"this_property": ["Our DFT code, r²SCAN single point with Bader charges (8 atoms, 882 k-points, spin-polarised): 36 s on 16 vCPUs (AMD EPYC)."]}}